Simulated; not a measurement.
{"material": "Ta(110) on WSi₂(001) (molybdenum disilicide structure)", "family": "metal films on ceramics with which they would react", "design": {"metal": "Ta(110)", "substrate": "WSi2(001)"}, "interface": "Ta(110) on WSi₂(001) (molybdenum disilicide structure)", "metal_structure": "bcc", "model": "A clean film on a clean face, at 0 K. It is strained to a common cell with at least six of its atoms to a layer, and never to a smaller one or a multiple of that, even where the two lattices match, so it usually meets the face at many different sites. The work of adhesion is the work to part them, or twice the metal's surface energy if that is less. The contact angle follows from it by the Young–Dupré equation.", "method": "r²SCAN+rVV10 with PAW at 450 eV, in the DFT code. The learned potential PET-MAD searched for the face's reconstruction and the film's placing, and DFT relaxed the lowest that it found, with the ceramic's lower half held and the film's outer layers rigid. There is no dipole correction. Each material's crystal and surface energy, and an insulator's band edges, were calculated once beforehand, and aren't among this design's timed runs.", "check_against_measurements": {"summary": "This method failed its check. On 45 pairs that would react, changes in the work of adhesion were 1.3 J/m² from those of liquid drops, mostly read at second hand, where 0.45 was allowed and predicting none gives 0.94. Under half of the large changes had the right sign. The drops' works were divided by 0.78, for temperature. A real drop lies on the products of its reaction, while this film lies on the unreacted crystal. The angle was not scored, and the height and any barrier are unchecked.", "properties": {}}, "work_of_adhesion_J_per_m2": 4.66, "work_to_part_J_per_m2": 4.66, "work_to_part_before_sides_relax_J_per_m2": 5.21, "work_to_part_by_PET_MAD_J_per_m2": 3.79, "given_back_as_sides_relax_J_per_m2": {"film": 0.21, "ceramic": 0.34}, "contact_angle_degrees": 51, "metal_surface_energy_J_per_m2": 2.86, "ceramic_surface_energy_mean_of_both_faces_J_per_m2": 2.97, "first_layer_above_highest_ceramic_atom_angstrom": 1.56, "first_layer_to_nearest_ceramic_atom": {"Ta–Si": {"least_angstrom": 2.43, "mean_angstrom": 2.52, "film_atoms": 12, "film_atoms_near_the_least": 12, "near_means_within_angstrom": 0.35}, "Ta–W": {"least_angstrom": 3.34, "mean_angstrom": 3.52, "film_atoms": 12, "film_atoms_near_the_least": 10, "near_means_within_angstrom": 0.35}}, "in_the_top_angstrom_of_a_cell_of_the_bare_face": "1 Si", "area_angstrom2": 92.5, "film_principal_strains": [0.0088, -0.0052], "angle_as_laid_between_film_shortest_in_plane_bond_and_face_shortest_repeat_degrees": 21.8, "k_mesh": [4, 2, 1], "crystals": ["WSi₂ is indexed in I4/mmm, with a = 3.205 Å, c = 7.796 Å, as DFT relaxed it. It started from the Crystallography Open Database's entry 1532195, which PET-MAD relaxed first."], "structure_relaxed_by_PET_MAD": {"cell_angstrom": [[3.205, 6.411, 0.0], [-12.822, 3.205, 0.0], [0.0, 0.0, 30.416]], "elements": ["Si", "Si", "Si", "Si", "Si", "Si", "Si", "Si", "Si", "W", "W", "W", "W", "W", "W", "W", "W", "W", "Si", "Si", "Si", "Si", "Si", "Si", "Si", "Si", "Si", "Si", "Si", "Si", "Si", "Si", "Si", "Si", "Si", "Si", "W", "W", "W", "W", "W", "W", "W", "W", "W", "Si", "Si", "Si", "Si", "Si", "Si", "Si", "Si", "Si", "Si", "Si", "Si", "Si", "Si", "Si", "Si", "Si", "Si", "W", "W", "W", "W", "W", "W", "W", "W", "W", "Si", "Si", "Si", "Si", "Si", "Si", "Si", "Si", "Si", "Ta", "Ta", "Ta", "Ta", "Ta", "Ta", "Ta", "Ta", "Ta", "Ta", "Ta", "Ta", "Ta", "Ta", "Ta", "Ta", "Ta", "Ta", "Ta", "Ta", "Ta", "Ta", "Ta", "Ta", "Ta", "Ta", "Ta", "Ta", "Ta", "Ta", "Ta", "Ta", "Ta", "Ta", "Ta", "Ta", "Ta", "Ta", "Ta", "Ta", "Ta", "Ta", "Ta", "Ta", "Ta", "Ta", "Ta", "Ta"], "positions_angstrom": [[-8.014, 4.808, 5.5], [-8.014, 8.013, 5.5], [-4.808, 4.808, 5.5], [-4.808, 8.013, 5.5], [-1.603, 4.808, 5.5], [-4.808, 1.603, 5.5], [-11.219, 4.808, 5.5], [1.602, 4.808, 5.5], [-1.603, 1.603, 5.5], [-9.616, 3.206, 6.761], [-9.616, 6.411, 6.761], [-6.411, 3.206, 6.761], [-6.411, 6.411, 6.761], [-3.206, 3.206, 6.761], [-3.206, 6.411, 6.761], [-0.0, 0.0, 6.761], [-0.0, 3.206, 6.761], [-0.0, 6.411, 6.761], [-8.014, 4.808, 8.028], [-8.014, 8.014, 8.028], [-4.808, 4.808, 8.028], [-4.808, 8.014, 8.028], [-1.603, 4.808, 8.028], [-4.808, 1.603, 8.028], [-11.219, 4.808, 8.028], [1.603, 4.808, 8.028], [-1.603, 1.603, 8.028], [-9.616, 3.206, 9.328], [-9.616, 6.411, 9.328], [-6.411, 3.206, 9.328], [-6.411, 6.411, 9.328], [-3.205, 3.206, 9.328], [-3.205, 6.411, 9.328], [0.0, 0.0, 9.328], [0.0, 3.206, 9.328], [0.0, 6.411, 9.328], [-8.014, 4.808, 10.631], [-8.014, 8.014, 10.631], [-4.808, 4.808, 10.631], [-4.808, 8.014, 10.631], [-1.603, 4.808, 10.631], [-4.808, 1.603, 10.631], [-11.219, 4.808, 10.631], [1.603, 4.808, 10.631], [-1.603, 1.603, 10.631], [-9.607, 3.214, 11.957], [-9.617, 6.406, 11.958], [-6.422, 3.201, 11.914], [-6.412, 6.424, 11.952], [-3.201, 3.201, 11.88], [-3.218, 6.425, 11.906], [0.011, -0.009, 11.956], [0.01, 3.198, 11.928], [0.007, 6.403, 11.926], [-8.002, 4.834, 13.291], [-8.005, 8.017, 13.299], [-4.81, 4.836, 13.2], [-4.844, 8.04, 13.35], [-1.581, 4.825, 13.21], [-4.812, 1.574, 13.211], [-11.23, 4.793, 13.302], [1.63, 4.8, 13.299], [-1.586, 1.547, 13.242], [-9.644, 3.267, 14.568], [-9.612, 6.415, 14.596], [-6.351, 3.233, 14.445], [-6.396, 6.393, 14.554], [-3.178, 3.188, 14.364], [-3.215, 6.392, 14.425], [3.172, 6.403, 14.634], [-0.017, 3.191, 14.486], [-0.026, 6.392, 14.529], [-7.884, 4.658, 15.832], [-7.942, 7.98, 15.783], [-4.659, 4.604, 15.739], [-3.617, 8.034, 16.281], [-1.93, 4.791, 15.786], [-4.472, 1.766, 15.84], [-11.21, 4.895, 15.852], [1.328, 4.781, 15.874], [-1.67, 1.832, 15.786], [-4.137, 5.914, 17.822], [-3.022, 10.306, 17.764], [-5.358, 8.517, 17.962], [-7.349, 6.527, 17.823], [-6.269, 11.148, 17.828], [-8.355, 9.364, 17.865], [-10.327, 7.362, 17.944], [-9.485, 11.957, 17.804], [-11.497, 9.988, 17.826], [-13.557, 8.174, 17.927], [-12.641, 12.788, 17.727], [-1.898, 7.639, 18.175], [-2.485, 5.388, 20.205], [-1.419, 9.939, 20.169], [-3.607, 8.077, 20.261], [-5.712, 6.19, 20.194], [-4.621, 10.729, 20.18], [-6.788, 8.871, 20.232], [-8.881, 6.988, 20.229], [-7.832, 11.543, 20.199], [-9.954, 9.666, 20.22], [-12.072, 7.776, 20.223], [-11.018, 12.346, 20.17], [-13.098, 10.451, 20.262], [-4.087, 5.791, 22.586], [-3.018, 10.332, 22.586], [-5.155, 8.463, 22.586], [-7.292, 6.593, 22.586], [-6.224, 11.134, 22.586], [-8.361, 9.264, 22.586], [-10.498, 7.394, 22.586], [-9.429, 11.935, 22.586], [-11.566, 10.065, 22.586], [-13.703, 8.196, 22.586], [-12.634, 12.736, 22.586], [-1.95, 7.661, 22.586], [-2.484, 5.391, 24.916], [-1.416, 9.932, 24.916], [-3.552, 8.062, 24.916], [-5.689, 6.192, 24.916], [-4.621, 10.733, 24.916], [-6.758, 8.863, 24.916], [-8.895, 6.993, 24.916], [-7.826, 11.534, 24.916], [-9.963, 9.665, 24.916], [-12.1, 7.795, 24.916], [-11.032, 12.336, 24.916], [-13.169, 10.466, 24.916]]}, "structure_relaxed_by_DFT": {"cell_angstrom": [[3.205, 6.411, 0.0], [-12.822, 3.205, 0.0], [0.0, 0.0, 30.416]], "elements": ["Si", "Si", "Si", "Si", "Si", "Si", "Si", "Si", "Si", "W", "W", "W", "W", "W", "W", "W", "W", "W", "Si", "Si", "Si", "Si", "Si", "Si", "Si", "Si", "Si", "Si", "Si", "Si", "Si", "Si", "Si", "Si", "Si", "Si", "W", "W", "W", "W", "W", "W", "W", "W", "W", "Si", "Si", "Si", "Si", "Si", "Si", "Si", "Si", "Si", "Si", "Si", "Si", "Si", "Si", "Si", "Si", "Si", "Si", "W", "W", "W", "W", "W", "W", "W", "W", "W", "Si", "Si", "Si", "Si", "Si", "Si", "Si", "Si", "Si", "Ta", "Ta", "Ta", "Ta", "Ta", "Ta", "Ta", "Ta", "Ta", "Ta", "Ta", "Ta", "Ta", "Ta", "Ta", "Ta", "Ta", "Ta", "Ta", "Ta", "Ta", "Ta", "Ta", "Ta", "Ta", "Ta", "Ta", "Ta", "Ta", "Ta", "Ta", "Ta", "Ta", "Ta", "Ta", "Ta", "Ta", "Ta", "Ta", "Ta", "Ta", "Ta", "Ta", "Ta", "Ta", "Ta", "Ta", "Ta"], "positions_angstrom": [[-8.014, 4.808, 5.5], [-8.014, 8.013, 5.5], [-4.808, 4.808, 5.5], [-4.808, 8.013, 5.5], [-1.603, 4.808, 5.5], [-4.808, 1.603, 5.5], [-11.219, 4.808, 5.5], [1.602, 4.808, 5.5], [-1.603, 1.603, 5.5], [-9.616, 3.206, 6.761], [-9.616, 6.411, 6.761], [-6.411, 3.206, 6.761], [-6.411, 6.411, 6.761], [-3.206, 3.206, 6.761], [-3.206, 6.411, 6.761], [-0.0, 0.0, 6.761], [-0.0, 3.206, 6.761], [-0.0, 6.411, 6.761], [-8.014, 4.808, 8.028], [-8.014, 8.014, 8.028], [-4.808, 4.808, 8.028], [-4.808, 8.014, 8.028], [-1.603, 4.808, 8.028], [-4.808, 1.603, 8.028], [-11.219, 4.808, 8.028], [1.603, 4.808, 8.028], [-1.603, 1.603, 8.028], [-9.616, 3.206, 9.328], [-9.616, 6.411, 9.328], [-6.411, 3.206, 9.328], [-6.411, 6.411, 9.328], [-3.205, 3.206, 9.328], [-3.205, 6.411, 9.328], [0.0, 0.0, 9.328], [0.0, 3.206, 9.328], [0.0, 6.411, 9.328], [-8.014, 4.808, 10.631], [-8.014, 8.014, 10.631], [-4.808, 4.808, 10.631], [-4.808, 8.014, 10.631], [-1.603, 4.808, 10.631], [-4.808, 1.603, 10.631], [-11.219, 4.808, 10.631], [1.603, 4.808, 10.631], [-1.603, 1.603, 10.631], [-9.603, 3.214, 11.967], [-9.623, 6.408, 11.967], [-6.422, 3.199, 11.91], [-6.412, 6.423, 11.956], [-3.202, 3.205, 11.868], [-3.222, 6.42, 11.912], [0.015, -0.004, 11.96], [0.002, 3.206, 11.94], [0.006, 6.41, 11.936], [-7.997, 4.842, 13.28], [-7.996, 8.017, 13.297], [-4.809, 4.829, 13.192], [-4.85, 8.033, 13.34], [-1.578, 4.84, 13.216], [-4.826, 1.577, 13.202], [-11.22, 4.793, 13.304], [1.625, 4.818, 13.298], [-1.591, 1.56, 13.238], [-9.634, 3.264, 14.578], [-9.606, 6.43, 14.614], [-6.362, 3.221, 14.437], [-6.381, 6.378, 14.584], [-3.174, 3.199, 14.354], [-3.214, 6.389, 14.457], [3.169, 6.419, 14.687], [-0.022, 3.212, 14.51], [-0.042, 6.419, 14.574], [-7.886, 4.637, 15.83], [-7.925, 7.979, 15.784], [-4.686, 4.601, 15.721], [-3.628, 8.02, 16.263], [-1.93, 4.777, 15.788], [-4.513, 1.864, 15.814], [-11.187, 4.906, 15.852], [1.357, 4.807, 15.843], [-1.679, 1.833, 15.773], [-4.18, 5.904, 17.784], [-3.018, 10.246, 17.748], [-5.41, 8.512, 17.841], [-7.335, 6.483, 17.784], [-6.267, 11.115, 17.824], [-8.391, 9.368, 17.828], [-10.296, 7.296, 17.869], [-9.5, 11.91, 17.777], [-11.505, 9.947, 17.775], [-13.501, 8.086, 17.881], [-12.635, 12.762, 17.718], [-1.846, 7.528, 18.094], [-2.494, 5.331, 20.164], [-1.431, 9.89, 20.109], [-3.594, 8.03, 20.2], [-5.706, 6.155, 20.154], [-4.615, 10.697, 20.142], [-6.772, 8.833, 20.173], [-8.877, 6.953, 20.174], [-7.828, 11.496, 20.167], [-9.966, 9.624, 20.172], [-12.071, 7.728, 20.184], [-11.027, 12.305, 20.124], [-13.11, 10.409, 20.2], [-4.086, 5.753, 22.476], [-3.017, 10.294, 22.476], [-5.154, 8.425, 22.476], [-7.291, 6.555, 22.476], [-6.223, 11.096, 22.476], [-8.36, 9.226, 22.476], [-10.496, 7.356, 22.476], [-9.428, 11.897, 22.476], [-11.565, 10.027, 22.476], [-13.702, 8.158, 22.476], [-12.634, 12.698, 22.476], [-1.949, 7.623, 22.476], [-2.483, 5.353, 24.806], [-1.414, 9.894, 24.806], [-3.552, 8.024, 24.806], [-5.688, 6.154, 24.806], [-4.62, 10.695, 24.806], [-6.757, 8.825, 24.806], [-8.894, 6.955, 24.806], [-7.825, 11.496, 24.806], [-9.962, 9.627, 24.806], [-12.099, 7.757, 24.806], [-11.031, 12.298, 24.806], [-13.168, 10.428, 24.806]]}, "notes_on_the_results": {"warnings": ["The ceramic's top, from which the height is taken, is at its highest Si, and 0.50 Å above the bare face's. Of the atoms in its outer 1 Å, 1 of 9 Si has risen by 0.50 Å. The rest have kept their heights within 0.1 Å.", "Relaxed from where they part, the two sides would give 4.73 J/m². The work to part is less, since a side lies lower when it's relaxed as it was first made.", "By PET-MAD's energies of known phases, these two would react, by 0.41 eV an atom. This is their contact before any new phase has grown."]}, "run_times": ["search of a film's placings with PET-MAD (129 atoms): 72 s on 16 vCPUs (Intel Xeon).", "r²SCAN+rVV10 relaxation of a slab, 5 runs (48 to 129 atoms): 45 to 869 s each on 16 vCPUs (AMD EPYC, Intel Xeon)."]}